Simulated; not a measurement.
{"property": "local vibrational modes of a defect", "host": "bulk 2H-WSe₂", "formula": "WSe2", "defect": "P on a site of Se paired with an interstitial H", "symbol": "P_Se–H_i", "charge": "0", "space_group_of_the_host": "P6_3/mmc", "series": ["Local modes of an interstitial H paired with another defect, in bulk 2H-WSe₂", "Local modes of P_Se–H_i in bulk 2H-WSe₂, by charge", "Local modes of P_Se–H_i(0) across hosts"], "method": "Every value is calculated by DFT, and not measured, in the plane-wave PAW program VASP 6.6.1, and is in the meta-GGA r²SCAN unless it's under another method's name. The cell has 72 sites, on the measured lattice (Schutte et al., Journal of Solid State Chemistry, 1987, doi:10.1016/0022-4596(87)90057-0), with one mean-value k-point, a cutoff of 500 eV and the PAW files H_GW, P_GW, Se_GW and W_sv_GW. Each run began with a rough one in PBEsol. The form and spin that it starts from were the lowest at this charge in HSE06, in a search of many sites, shapes and spins in our DFT code, on an earlier build, in which this charge is stable for some Fermi levels. That leaves out states whose carrier spreads into the host's bands. Such a search misses a lower form in about 4% of cases. r²SCAN relaxed that start, and moved each light atom (H#2 and P#1) by ±0.02 Å along three axes. The other force constants began as the perfect supercell's in r²SCAN, with guessed springs for new bonds. Those that a local mode needs were then calculated, by further moves along it, until at least 95% of it lay along calculated moves. That analysis is by our own code. To compare methods, the screened hybrid HSE06 and the GGAs PBEsol and RPBE were each set to relax the defect in that cell, and to move it there along the highest of those modes, up to three (only the highest of a degenerate set), allowing for a small change in their shape. All keep that one lattice. Each method's own would change its values. A stretch's anharmonic levels solve Schrödinger's equation on r²SCAN's curve along that mode alone. That leaves out its coupling to bends, rotation and the neighbours' own motion, which matters most for H between two atoms or in a strong hydrogen bond. There is no dispersion term, spin–orbit coupling, temperature or zero-point expansion of the lattice.", "lab_check": "For modes of H, r²SCAN passed a check against 43 measured lines, mostly stretches, in Si, Ge, III–V and II–VI compounds and oxides. Taking the anharmonic fundamental where one is given, it was 3.3% off on average and 12% at worst, and its changes between defects in one host were 15% off, with the right sign in all 61 that were over 3%. Ten of those stretches have only a harmonic value, which was 5% too high on average. With the same anharmonic shifts, HSE06 was about 4% off (mostly too high), PBEsol 6% (mostly too low) and RPBE 3%. For modes of heavier atoms, r²SCAN passed a check against 45 measured lines in semiconductors, with none in an oxide. It found no mode for one. Its harmonic values of the rest were 2.0% off on average and 9% at worst, and its changes between defects in one host were 8% off, with the right sign in 269 of the 270 that were over 3%. HSE06 was about 2% off, and PBEsol and RPBE 3 to 4% too low. Over both H and heavier atoms, 45 isotope shifts were 4.6% off. Most of the measured lines were read in abstracts, reviews and tables, and no mode in a gap of the host's bands was among them.", "known_error": "In 95 defects in oxides, nitrides and other crystals with wide gaps, a cell of about twice this size changed local modes by 0.5% on average and 2.6% at most, but for one that relaxed otherwise. A 2×2×2 k-mesh changed those of about 120 defects by 0.2% on average and 3% at most. Harder PAW files at 950 eV changed 115 defects' modes by 0.5% on average and 7% at most. Moving every atom changed three defects' by at most 0.2%. A mode near a band's edge can count as local in one cell and not in another, and one can be missed if it's weakly localised, above all in a gap, or if it lies mostly on a displaced neighbour. Under 1,000 cm⁻¹ HSE06's values, which come from its forces, are now and then rough. ", "definitions": "A local mode here lies outside the perfect crystal's phonon bands (over 1% above their top, or in a gap and 2.5% clear of them), and has at least 30% of its kinetic energy on the light atoms and their neighbours. The defect's other atoms may have modes of their own, which are given apart, and only where they were calculated and lie over 2% above the bands. The point group is that of the atoms within about 3 Å of the defect, to 0.05 Å. Modes that it makes degenerate are given as one, at their mean, since the cell's shape and its k-points can split them, and can lower the point group too. Wavenumbers are harmonic unless they're called anharmonic, and are for each element's commonest isotope. Whether a mode shows in infrared absorption or Raman scattering isn't calculated. A light atom's force constants and own wavenumbers are with every other atom held, along its three principal axes, and aren't lines of a spectrum. Its quartiles are those of the wavenumbers among which its kinetic energy along that axis is shared once all atoms move. Inside the host's bands these are rough, since they rest mostly on the perfect crystal's force constants, and are no sharp lines. A small v is a vacancy.", "structure_in_r²SCAN": {"shape": "One P lies 0.30 Å from a 3-fold site of Se, with 1 H at 1.41 Å, 3 W at 2.38 Å and 1 Se at 3.04 Å. One H lies between the sites, with 1 P at 1.41 Å and 3 Se at 2.78 to 2.81 Å. Those two atoms are 1.41 Å apart.", "point_group": "C3v", "atoms_Å": {"P#1": "0.000 0.000 0.000", "H#2": "0.006 -0.001 1.407", "W#3": "-0.001 -1.930 -1.391", "W#4": "-1.673 0.965 -1.390", "W#5": "1.671 0.965 -1.392"}, "largest_force_left_eV/Å": 0.01}, "electrons_in_r²SCAN": {"net_spin_μB": 0, "least_gap_within_one_spin_at_the_k_point_eV": 1.75, "energies_of_other_net_spins_above_it_unrelaxed_eV": {"2 μB": 1.71}}, "top_of_the_host's_phonon_bands_in_r²SCAN": "313 cm⁻¹, from the force constants of a perfect cell of 120 sites. Those lack the long-range field of the longest longitudinal optical waves, which may lie higher, or in a gap. Without that field a gap among the optical bands can also close, and a mode in it then isn't listed.", "local_modes": [{"r²SCAN_wavenumber_cm⁻¹": 2444, "degeneracy": 1, "lies": "681% above the host's phonon bands", "motion": "It mainly stretches P#1–H#2.", "shares_of_its_kinetic_energy": {"H#2": 0.97, "P#1": 0.03}, "moves_for_a_longest_of_1": {"H#2": "0.00 0.00 1.00"}, "changes_of_bonds_with_those_moves": {"P#1–H#2": 1.03}, "direction_of_H#2's_move": "0° from the c axis", "isotopes_in_r²SCAN": [{"change": "D in place of H at H#2", "wavenumber_cm⁻¹": 1756, "shift_cm⁻¹": -688.3, "ratio_of_H's_to_D's": 1.392}], "anharmonic_in_r²SCAN": {"fundamental_cm⁻¹": 2350, "change_from_the_harmonic_%": -3.8, "first_overtone_cm⁻¹": 4609, "fundamental_with_D_cm⁻¹": 1707, "ratio_of_H's_to_D's": 1.377, "change_in_P#1–H#2_in_Å_and_energy_in_eV": ["-0.303 1.677", "-0.151 0.319", "0.000 0.000", "0.151 0.191", "0.303 0.607", "0.454 1.098"]}, "by_method_cm⁻¹": {"r²SCAN": 2444, "HSE06": 2459, "PBEsol": 2302, "RPBE": 2381}, "methods'_range_as_%_of_their_mean": 6.5}, {"r²SCAN_wavenumber_cm⁻¹": 640, "degeneracy": 2, "split_in_this_cell_into_cm⁻¹": [642, 639], "lies": "105% above the host's phonon bands", "motion": "H#2 moves across its bond to P#1: a bend, or wag.", "shares_of_its_kinetic_energy": {"H#2": 0.94, "P#1": 0.06}, "isotopes_in_r²SCAN": [{"change": "D in place of H at H#2", "wavenumber_cm⁻¹": 476, "shift_cm⁻¹": -164.2, "ratio_of_H's_to_D's": 1.345}], "by_method_cm⁻¹": {"r²SCAN": 642, "HSE06": 650, "PBEsol": 586, "RPBE": 623}, "methods'_range_as_%_of_their_mean": 10.2}, {"r²SCAN_wavenumber_cm⁻¹": 412, "degeneracy": 1, "lies": "32% above the host's phonon bands", "shares_of_its_kinetic_energy": {"P#1": 0.84, "W#3": 0.04, "W#4": 0.04, "W#5": 0.04, "H#2": 0.03}, "moves_for_a_longest_of_1": {"P#1": "0.00 0.00 1.00", "H#2": "0.03 0.01 0.99", "W#3": "0.00 -0.06 -0.06", "W#4": "-0.05 0.03 -0.06", "W#5": "0.05 0.03 -0.06"}, "changes_of_bonds_with_those_moves": {"P#1–W#3": 0.68, "P#1–W#4": 0.67, "P#1–W#5": 0.67}, "direction_of_P#1's_move": "0° from the c axis", "isotopes_in_r²SCAN": [{"change": "D in place of H at H#2", "wavenumber_cm⁻¹": 407, "shift_cm⁻¹": -5.5, "ratio_of_H's_to_D's": 1.014}], "by_method_cm⁻¹": {"r²SCAN": 412, "HSE06": 416, "PBEsol": 399, "RPBE": 402}, "methods'_range_as_%_of_their_mean": 4.2}, {"r²SCAN_wavenumber_cm⁻¹": 381, "degeneracy": 2, "split_in_this_cell_into_cm⁻¹": [382, 380], "lies": "22% above the host's phonon bands", "shares_of_its_kinetic_energy": {"P#1": 0.81, "H#2": 0.05, "W#5": 0.05, "W#3": 0.04, "W#4": 0.04}, "isotopes_in_r²SCAN": [{"change": "D in place of H at H#2", "wavenumber_cm⁻¹": 365, "shift_cm⁻¹": -15.8, "ratio_of_H's_to_D's": 1.043}]}], "light_atoms_in_r²SCAN": [{"atom": "H#2", "neighbours_Å": {"P#1": 1.407}, "principal_axes": [{"axis": "0.00 0.00 1.00", "force_constant_eV/Å²": 21.5, "own_wavenumber_cm⁻¹": 2407, "quartiles_cm⁻¹": [2440, 2440, 2440]}, {"axis": "0.95 -0.31 0.00", "force_constant_eV/Å²": 1.46, "own_wavenumber_cm⁻¹": 628, "quartiles_cm⁻¹": [640, 640, 640]}, {"axis": "0.31 0.95 0.00", "force_constant_eV/Å²": 1.44, "own_wavenumber_cm⁻¹": 624, "quartiles_cm⁻¹": [640, 640, 640]}], "harmonic_zero_point_energy_saved_by_D_meV": 66}, {"atom": "P#1", "neighbours_Å": {"H#2": 1.407, "W#3": 2.38, "W#4": 2.38, "W#5": 2.38}, "principal_axes": [{"axis": "0.01 0.00 1.00", "force_constant_eV/Å²": 37.6, "own_wavenumber_cm⁻¹": 575, "quartiles_cm⁻¹": [410, 410, 410]}, {"axis": "-0.67 0.74 0.00", "force_constant_eV/Å²": 16.7, "own_wavenumber_cm⁻¹": 382, "quartiles_cm⁻¹": [380, 380, 380]}, {"axis": "0.74 0.67 0.00", "force_constant_eV/Å²": 16.4, "own_wavenumber_cm⁻¹": 380, "quartiles_cm⁻¹": [380, 380, 380]}]}], "bonds_by_method_Å": {"P#1–H#2": {"r²SCAN": 1.407, "HSE06": 1.406, "PBEsol": 1.429, "RPBE": 1.415}}, "host_crystal": {"primitive_cell_Å": ["3.2820 0.0000 0.0000", "-1.6410 2.8423 0.0000", "0.0000 0.0000 12.9600"], "supercell_matrices": {"72 sites": [[-2, 2, 0], [-4, -2, 0], [1, 0, 1]]}}, "run_times": ["r²SCAN relaxation, force constants and local modes, in VASP, in the small cell (73 atoms): 1,741 s on 32 vCPUs (Intel Xeon).", "HSE06 relaxation and displacements, in VASP, in the small cell (73 atoms): 3,408 s on 32 vCPUs (AMD EPYC).", "PBEsol relaxation and displacements, in VASP, in the small cell (73 atoms): 989 s on 16 vCPUs (AMD EPYC).", "RPBE relaxation and displacements, in VASP, in the small cell (73 atoms): 773 s on 16 vCPUs (AMD EPYC).", "r²SCAN single point at another spin, in VASP, in the small cell (73 atoms): 184 s on 32 vCPUs (AMD EPYC)."]}